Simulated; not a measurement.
{"formula": "La8Ga2Sb", "space_group": "C2/m", "property": "Mössbauer parameters", "of": {"nucleus": "121Sb"}, "method": {"name": "r²SCAN", "program": "dft", "known_error": "In our tests its isomer shifts missed 16 measured ones by 0.5 mm/s on average, and its quadrupole couplings missed 83 measured ones of various elements, three of them Sb's, by 10% in the median."}, "notes": ["The parameters are for atoms at rest. Velocities are for the γ ray of 37.13 keV. The coupling is eQVzz, for the ground level's tabulated quadrupole moment Q of −543 mb (Stone, IAEA, INDC(NDS)-0833, 2021).", "The isomer shift is against InSb, from the density at the nucleus by a straight line that is fitted to the measured shifts of 16 sites. In our tests that line put InSb itself at +0.47 mm/s, and not at zero. How well it ranks similar crystals hasn't been tested.", "Spin–orbit coupling is left out, which can move the gradients at and beside Sb. In our tests it moved some heavy elements' by next to nothing, and Bi's in Bi₂Se₃ by over half."], "values": {"sites": {"Sb": {"isomer_shift_mm_per_s": 1.16, "quadrupole_coupling_mm_per_s": 2.13, "Vzz_1e21_V_per_m2": -4.87, "asymmetry": 0.75, "Vzz_axis": "towards a neighbouring La"}}}, "structure": {"cell": {"a": 17.944, "b": 4.917, "c": 8.317, "beta": 111.14}, "sites": [["La", "4i", 0.1103, 0, 0.437], ["La", "4i", 0.1705, 0, 0.9262], ["La", "4i", 0.3361, 0, 0.7412], ["La", "4i", 0.4444, 0, 0.2584], ["Ga", "4i", 0.2826, 0, 0.3207], ["Sb", "2a", 0, 0, 0]], "relaxed_in": "r²SCAN", "starting_structure": "a calculated one from the Alexandria database"}, "ground_state": {"method": "r²SCAN", "program": "dft", "energy_above_hull_meV_per_atom": 77, "magnetic_order": "none"}, "notes_on_the_results": {"notes": ["By Löwdin's projections, Sb's valence shell holds 1.54 s and 3.68 p electrons, of which the p orbital along the axis of Vzz holds 1.21 electrons, and the two across it 1.23 each on average. These counts move charge from anions to cations, so they compare only between sites with like neighbours, and to about 0.03 electron. In our tests an imbalance of under 0.2 electron followed the gradient poorly. In a few test crystals an s electron was worth about −19 mm/s of shift, and a p electron +1."]}, "run_times": {"this_property": ["r²SCAN single point with electric field gradients, 2 runs (11 atoms): 17 s (288 k-points) and 31 s (648 k-points) on 16 vCPUs (AMD EPYC).", "r²SCAN single point (11 atoms, 288 k-points): 33 s on 16 vCPUs (AMD EPYC).", "Together these used 22 vCPU-minutes."]}}